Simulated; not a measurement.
{"material": "amorphous Nb₁O₁.₈₂N₀.₄₅ on monolayer MoSe₂", "family": "amorphous insulators on monolayer channels", "design": {"channel": "MoSe2", "host": "Nb", "guest": null, "share": 0.1, "nitrogen": 0.2}, "what": "one periodic stack of amorphous Nb₁O₁.₈₂N₀.₄₅ and monolayer MoSe₂, with two interfaces", "formula": "Mo12Nb37H8N17O71Se24", "method": "A stack is periodic, with one perfect trigonal prismatic sheet of 12 formula units between the two faces of a film of the insulator. The film was melted and quenched alone by the learned potential PET-MAD, with every mass set to 25 u, and four hydrogens on each face, which extra anions balance (two H₂O in an oxide). Restraints kept it within 21 Å, the anions apart, and each hydrogen on an anion near its face. That potential, with D3's dispersion, laid the sheet on the film and set the stack's height. Then r²SCAN+rVV10 relaxed its atoms for up to about eight steps at Γ, and r²SCAN at one other k-point lined up the sheet and the film's middle by the potentials at their atoms. The insulator's edges are medians over 6 cells of the glass alone, which PET-MAD quenched and r²SCAN relaxed. They are from PBE0 with 1/ε∞ of exact exchange, in one snapshot of PET-MAD's zero-point and 300 K vibrations. The sheet is cut from the 2H crystal, as r²SCAN+rVV10 relaxes that. Its edges are the free sheet's in HSE06, each moved as spin–orbit coupling moves r²SCAN's. The code is our DFT code, but for the crystal, the spin–orbit shifts and the glass's ε∞, which are VASP's.", "check_against_measurements": {"summary": "This method failed its check, against 20 barriers for holes by photoemission on MoS₂ and WS₂ of one or more layers. A change of insulator was 1.31 eV off (root mean square), where 0.5 was allowed and predicting no change gives 1.28. The values were 1.0 eV off, and the worst, one each of TiO₂ and ZnO, 2.5 eV. Three changes of channel on silica were 0.95 eV off, against 0.57. Six conduction edges by internal photoemission were from 0.4 eV too low to 1.4 eV too high. These figures are from before hydrogen was tethered to the anions in the melt. The channel's gap, which the barrier for electrons subtracts, is unchecked, as are the density, the permittivity and the bonds.", "properties": {}}, "caveats": ["The barriers rest on the dipoles of the film's faces, which the potential and the assumed amount of hydrogen set, and the standard errors leave that out. The potential feels no long-range field, and nothing keeps a film unpolarised. So a stack's barriers are for the film's middle, between faces whose own can differ by 2 eV. An insulator that is grown on a sheet may meet it quite differently, and its screening of the sheet's gap isn't included.", "A stack has a gap if r²SCAN gives it over 0.3 eV at its one k-point. The others are averaged in, and the mean is unsound if they are the majority.", "By our own rule, a cell is partly crystallised if its cations' strongest Bragg peak is over half a perfect crystal's. Glassy ones have 0.15 to 0.4 of it, and some lie between.", "The hybrid's gaps of these glasses can miss those of real films by about 2 eV either way. Silica's is 9.9 eV against a measured 8.9 (Afanas'ev and Stesmans, 2000).", "The quick quench leaves defects in some films, such as molecules of water, or silicon with under four anions."], "this_stack": {"electron_barrier_ev": 0.137, "hole_barrier_ev": 1.807, "r2scan_gap_at_one_k_point_ev": 1.638}, "mean_of_all_stacks": {"electron_barrier_ev": -0.264, "hole_barrier_ev": 2.208, "percent_with_a_gap": 93.75}, "partly_crystallised": false, "strongest_bragg_peak_of_the_cations": 0.2, "closest_pair_across_without_hydrogen": {"atoms": "Se–O", "angstrom": 2.93}, "hydrogens_on_no_anion": 0, "oxygens_with_two_or_more_hydrogens": 2, "quench_ps": 14.7, "structure_from_learned_potential": {"lattice_angstrom": [[11.46, 0.0, 0.0], [-5.73, 9.924, 0.0], [0.0, 0.0, 25.608]], "sites_fractional": [["Mo", 0.1493, 0.6426, 0.062], ["Se", 0.8161, 0.3105, 0.9982], ["Se", 0.8155, 0.3095, 0.1276], ["Mo", 0.3166, 0.9764, 0.0625], ["Se", 0.9812, 0.6425, 0.9982], ["Se", 0.9834, 0.6431, 0.127], ["Mo", 0.1489, 0.1444, 0.0629], ["Se", 0.8148, 0.8113, 0.9997], ["Se", 0.8165, 0.8107, 0.1279], ["Mo", 0.3155, 0.4763, 0.0626], ["Se", 0.9821, 0.1435, 0.9982], ["Se", 0.983, 0.1443, 0.1279], ["Mo", 0.4835, 0.8103, 0.0619], ["Se", 0.1488, 0.4755, 0.9977], ["Se", 0.1492, 0.477, 0.1272], ["Mo", 0.4808, 0.3089, 0.0634], ["Se", 0.1481, 0.976, 0.999], ["Se", 0.15, 0.9773, 0.1267], ["Mo", 0.6484, 0.6427, 0.0635], ["Se", 0.3157, 0.3099, 0.9978], ["Se", 0.3147, 0.3101, 0.1278], ["Mo", 0.8161, 0.9786, 0.0635], ["Se", 0.4831, 0.6423, 0.998], ["Se", 0.482, 0.6439, 0.1273], ["Mo", 0.6492, 0.1432, 0.0628], ["Se", 0.3162, 0.81, 0.9972], ["Se", 0.3163, 0.8083, 0.1255], ["Mo", 0.8152, 0.4758, 0.0631], ["Se", 0.4828, 0.1441, 0.9981], ["Se", 0.4821, 0.1424, 0.1273], ["Mo", 0.9822, 0.8096, 0.063], ["Se", 0.6469, 0.4747, 0.9997], ["Se", 0.6487, 0.476, 0.1281], ["Mo", 0.9825, 0.3098, 0.0629], ["Se", 0.6509, 0.978, 0.9978], ["Se", 0.6481, 0.9766, 0.1274], ["O", 0.8273, 0.6872, 0.296], ["O", 0.0733, 0.8343, 0.7038], ["Nb", 0.2304, 0.073, 0.4681], ["O", 0.7153, 0.293, 0.6603], ["O", 0.5915, 0.6645, 0.5924], ["O", 0.5059, 0.3879, 0.619], ["O", 0.9646, 0.9219, 0.8804], ["O", 0.6154, 0.0286, 0.7111], ["O", 0.7973, 0.1454, 0.597], ["O", 0.7839, 0.6331, 0.9075], ["O", 0.0494, 0.1293, 0.6378], ["Nb", 0.4758, 0.709, 0.8293], ["Nb", 0.8183, 0.0731, 0.5299], ["O", 0.3506, 0.5318, 0.2549], ["Nb", 0.3593, 0.0082, 0.5857], ["O", 0.706, 0.4009, 0.8732], ["Nb", 0.0696, 0.0162, 0.5962], ["Nb", 0.0916, 0.6609, 0.3689], ["Nb", 0.6257, 0.6709, 0.442], ["Nb", 0.3111, 0.4199, 0.8225], ["O", 0.7404, 0.2389, 0.3156], ["Nb", 0.9306, 0.6672, 0.6679], ["Nb", 0.5676, 0.1344, 0.3589], ["O", 0.6765, 0.05, 0.3824], ["N", 0.4273, 0.9909, 0.3236], ["O", 0.382, 0.1009, 0.5177], ["O", 0.4548, 0.9459, 0.6256], ["N", 0.8969, 0.1858, 0.7154], ["Nb", 0.62, 0.3305, 0.8107], ["O", 0.8722, 0.9533, 0.5664], ["Nb", 0.8425, 0.3342, 0.7139], ["Nb", 0.7922, 0.7599, 0.8664], ["Nb", 0.1599, 0.3916, 0.5194], ["Nb", 0.6506, 0.0172, 0.6362], ["O", 0.9671, 0.4669, 0.3745], ["O", 0.3939, 0.263, 0.4492], ["O", 0.2222, 0.41, 0.4504], ["O", 0.8106, 0.5385, 0.6149], ["O", 0.0598, 0.4259, 0.5777], ["O", 0.2415, 0.5335, 0.36], ["N", 0.2171, 0.7047, 0.4222], ["Nb", 0.8086, 0.5357, 0.4646], ["N", 0.4636, 0.5623, 0.7868], ["O", 0.953, 0.8295, 0.6143], ["O", 0.5257, 0.2834, 0.352], ["Nb", 0.5105, 0.0066, 0.778], ["O", 0.7869, 0.691, 0.8016], ["Nb", 0.6518, 0.3718, 0.6028], ["N", 0.7707, 0.701, 0.6824], ["Nb", 0.2546, 0.9116, 0.2954], ["Nb", 0.5877, 0.9636, 0.4442], ["O", 0.175, 0.8954, 0.4626], ["N", 0.419, 0.8352, 0.8034], ["O", 0.7281, 0.9311, 0.4761], ["O", 0.1803, 0.1556, 0.7234], ["N", 0.4864, 0.6401, 0.4942], ["O", 0.2871, 0.3818, 0.556], ["O", 0.4958, 0.1354, 0.8221], ["O", 0.4449, 0.8664, 0.5075], ["O", 0.5006, 0.5607, 0.6891], ["Nb", 0.9219, 0.3171, 0.3338], ["Nb", 0.2145, 0.007, 0.7143], ["O", 0.0095, 0.2304, 0.3583], ["O", 0.2666, 0.0709, 0.883], ["Nb", 0.4023, 0.493, 0.6287], ["O", 0.3128, 0.9366, 0.2238], ["Nb", 0.6455, 0.6292, 0.7413], ["N", 0.6863, 0.1208, 0.501], ["Nb", 0.7747, 0.0011, 0.747], ["O", 0.8928, 0.5334, 0.7149], ["O", 0.7284, 0.3492, 0.4447], ["Nb", 0.1509, 0.5297, 0.6336], ["Nb", 0.098, 0.2677, 0.7069], ["Nb", 0.4567, 0.7334, 0.5478], ["O", 0.3012, 0.333, 0.3482], ["O", 0.6571, 0.8025, 0.7613], ["N", 0.9804, 0.6004, 0.4985], ["O", 0.1336, 0.0799, 0.5258], ["O", 0.5622, 0.1802, 0.578], ["O", 0.3782, 0.02, 0.7277], ["O", 0.4326, 0.341, 0.8418], ["O", 0.9292, 0.0124, 0.7841], ["N", 0.3457, 0.6291, 0.6104], ["O", 0.0454, 0.407, 0.2802], ["O", 0.4603, 0.551, 0.3993], ["Nb", 0.7542, 0.8047, 0.6197], ["Nb", 0.163, 0.7222, 0.4969], ["O", 0.1937, 0.7158, 0.3074], ["O", 0.752, 0.7869, 0.3908], ["O", 0.0871, 0.6516, 0.6387], ["N", 0.2424, 0.0409, 0.6304], ["O", 0.2225, 0.8441, 0.5586], ["O", 0.6334, 0.7732, 0.8746], ["O", 0.4961, 0.7816, 0.4157], ["Nb", 0.8922, 0.7836, 0.352], ["O", 0.0621, 0.8226, 0.2421], ["O", 0.6728, 0.4034, 0.5284], ["O", 0.7538, 0.6626, 0.4884], ["O", 0.1756, 0.3678, 0.7684], ["N", 0.5044, 0.0875, 0.4316], ["O", 0.9588, 0.9664, 0.3251], ["Nb", 0.4556, 0.3712, 0.3916], ["O", 0.1606, 0.221, 0.8491], ["O", 0.1431, 0.2398, 0.2746], ["O", 0.6275, 0.8958, 0.5778], ["Nb", 0.5898, 0.2104, 0.4934], ["N", 0.2443, 0.6028, 0.5085], ["N", 0.7365, 0.9218, 0.6685], ["O", 0.0912, 0.8309, 0.3512], ["O", 0.6169, 0.4503, 0.7601], ["Nb", 0.3271, 0.6063, 0.4336], ["O", 0.6353, 0.5085, 0.4175], ["O", 0.9856, 0.2164, 0.51], ["O", 0.1696, 0.9815, 0.7906], ["O", 0.23, 0.0665, 0.3056], ["N", 0.3266, 0.5618, 0.8642], ["O", 0.0464, 0.4315, 0.6954], ["O", 0.69, 0.0361, 0.802], ["N", 0.2291, 0.3948, 0.6582], ["N", 0.7477, 0.2987, 0.7757], ["O", 0.1507, 0.0989, 0.4079], ["Nb", 0.0769, 0.0459, 0.8286], ["Nb", 0.1195, 0.1267, 0.3337], ["Nb", 0.2188, 0.4211, 0.3032], ["O", 0.908, 0.6475, 0.401], ["H", 0.9699, 0.762, 0.2547], ["H", 0.0723, 0.7862, 0.2096], ["H", 0.4086, 0.9777, 0.2189], ["H", 0.3709, 0.5066, 0.2216], ["H", 0.3304, 0.0543, 0.8643], ["H", 0.7402, 0.4928, 0.8896], ["H", 0.3825, 0.2633, 0.8644], ["H", 0.2533, 0.0315, 0.9177]]}, "structure_after_r2scan": {"lattice_angstrom": [[11.46, 0.0, 0.0], [-5.73, 9.924, 0.0], [0.0, 0.0, 25.608]], "sites_fractional": [["Mo", 0.135, 0.6264, 0.0602], ["Se", 0.8017, 0.2941, 0.9957], ["Se", 0.8016, 0.2938, 0.1258], ["Mo", 0.3025, 0.9597, 0.0606], ["Se", 0.9677, 0.6264, 0.9958], ["Se", 0.9687, 0.6265, 0.1255], ["Mo", 0.1346, 0.128, 0.0609], ["Se", 0.8009, 0.7967, 0.9974], ["Se", 0.8017, 0.794, 0.1262], ["Mo", 0.3012, 0.4601, 0.0605], ["Se", 0.9679, 0.1276, 0.9959], ["Se", 0.9691, 0.1286, 0.1264], ["Mo", 0.4687, 0.7933, 0.0602], ["Se", 0.1346, 0.4596, 0.9953], ["Se", 0.1352, 0.4607, 0.1256], ["Mo", 0.4673, 0.2933, 0.0612], ["Se", 0.1342, 0.9597, 0.9969], ["Se", 0.136, 0.9612, 0.125], ["Mo", 0.6347, 0.6267, 0.0611], ["Se", 0.3014, 0.2936, 0.9957], ["Se", 0.3009, 0.294, 0.126], ["Mo", 0.802, 0.9624, 0.0617], ["Se", 0.4686, 0.6261, 0.9955], ["Se", 0.4677, 0.6266, 0.1254], ["Mo", 0.6353, 0.1275, 0.0607], ["Se", 0.3021, 0.7932, 0.9951], ["Se", 0.3017, 0.7916, 0.1246], ["Mo", 0.8009, 0.46, 0.0608], ["Se", 0.469, 0.1277, 0.9958], ["Se", 0.4684, 0.1267, 0.1255], ["Mo", 0.9675, 0.793, 0.0608], ["Se", 0.6329, 0.4589, 0.9965], ["Se", 0.6345, 0.46, 0.1261], ["Mo", 0.9683, 0.2941, 0.0609], ["Se", 0.6359, 0.9613, 0.9958], ["Se", 0.6337, 0.9604, 0.1259], ["O", 0.8276, 0.6959, 0.2968], ["O", 0.0791, 0.8376, 0.7044], ["Nb", 0.2349, 0.0756, 0.4689], ["O", 0.7175, 0.2844, 0.6579], ["O", 0.5973, 0.6733, 0.5928], ["O", 0.511, 0.3922, 0.6177], ["O", 0.9649, 0.9269, 0.8802], ["O", 0.6174, 0.0303, 0.7123], ["O", 0.8106, 0.1507, 0.5969], ["O", 0.7901, 0.6325, 0.9078], ["O", 0.0532, 0.1313, 0.6402], ["Nb", 0.4801, 0.7129, 0.8278], ["Nb", 0.8211, 0.0736, 0.53], ["O", 0.3633, 0.5492, 0.2575], ["Nb", 0.3643, 0.0093, 0.5859], ["O", 0.7149, 0.4032, 0.873], ["Nb", 0.0735, 0.0199, 0.5972], ["Nb", 0.0918, 0.6723, 0.3735], ["Nb", 0.6268, 0.6751, 0.443], ["Nb", 0.3128, 0.4237, 0.8219], ["O", 0.7462, 0.2459, 0.3205], ["Nb", 0.9386, 0.675, 0.6703], ["Nb", 0.5702, 0.1352, 0.3588], ["O", 0.6682, 0.0394, 0.3811], ["N", 0.4255, 0.996, 0.3225], ["O", 0.3855, 0.0989, 0.5176], ["O", 0.4638, 0.9526, 0.6261], ["N", 0.8981, 0.1924, 0.7166], ["Nb", 0.6201, 0.3336, 0.8124], ["O", 0.8786, 0.9564, 0.567], ["Nb", 0.8431, 0.3374, 0.713], ["Nb", 0.7947, 0.7611, 0.8687], ["Nb", 0.1627, 0.3906, 0.5196], ["Nb", 0.66, 0.0309, 0.6376], ["O", 0.9773, 0.477, 0.3782], ["O", 0.4025, 0.2677, 0.4518], ["O", 0.2321, 0.4147, 0.4513], ["O", 0.8124, 0.5392, 0.617], ["O", 0.0649, 0.4284, 0.5775], ["O", 0.2504, 0.5399, 0.3619], ["N", 0.2273, 0.7142, 0.4234], ["Nb", 0.8108, 0.5387, 0.4637], ["N", 0.4637, 0.5656, 0.7843], ["O", 0.9574, 0.8324, 0.6157], ["O", 0.525, 0.282, 0.3542], ["Nb", 0.5198, 0.0186, 0.779], ["O", 0.7923, 0.6984, 0.803], ["Nb", 0.6579, 0.3766, 0.6022], ["N", 0.7766, 0.7076, 0.6838], ["Nb", 0.2519, 0.9122, 0.2951], ["Nb", 0.5898, 0.965, 0.4454], ["O", 0.1757, 0.8978, 0.4639], ["N", 0.4294, 0.8454, 0.8023], ["O", 0.727, 0.9275, 0.478], ["O", 0.1946, 0.1659, 0.7226], ["N", 0.4899, 0.6412, 0.4967], ["O", 0.2881, 0.381, 0.5573], ["O", 0.4953, 0.1407, 0.8247], ["O", 0.4492, 0.8678, 0.5077], ["O", 0.5092, 0.5682, 0.688], ["Nb", 0.9298, 0.3263, 0.3368], ["Nb", 0.2223, 0.0162, 0.7147], ["O", 0.0092, 0.2336, 0.3613], ["O", 0.2604, 0.0663, 0.8827], ["Nb", 0.4104, 0.4995, 0.6288], ["O", 0.306, 0.9315, 0.2234], ["Nb", 0.6505, 0.6347, 0.7434], ["N", 0.6936, 0.126, 0.5004], ["Nb", 0.7798, 0.0065, 0.7482], ["O", 0.8968, 0.5366, 0.7162], ["O", 0.7291, 0.351, 0.444], ["Nb", 0.1546, 0.5337, 0.6333], ["Nb", 0.1028, 0.274, 0.7059], ["Nb", 0.4674, 0.7406, 0.5499], ["O", 0.3064, 0.34, 0.3493], ["O", 0.6578, 0.8058, 0.7635], ["N", 0.9838, 0.6017, 0.4965], ["O", 0.1386, 0.0837, 0.5268], ["O", 0.567, 0.1828, 0.5768], ["O", 0.3881, 0.0367, 0.7284], ["O", 0.4387, 0.3481, 0.8423], ["O", 0.9383, 0.0212, 0.7822], ["N", 0.35, 0.6342, 0.6103], ["O", 0.0542, 0.4158, 0.2836], ["O", 0.4648, 0.5548, 0.4006], ["Nb", 0.7607, 0.8116, 0.6213], ["Nb", 0.1682, 0.7223, 0.4979], ["O", 0.1886, 0.7176, 0.311], ["O", 0.7537, 0.7924, 0.3923], ["O", 0.0869, 0.6525, 0.638], ["N", 0.2449, 0.0407, 0.6301], ["O", 0.2304, 0.8435, 0.5592], ["O", 0.6323, 0.7694, 0.8748], ["O", 0.5027, 0.7816, 0.4173], ["Nb", 0.8935, 0.7937, 0.3524], ["O", 0.0574, 0.8231, 0.2436], ["O", 0.6787, 0.4069, 0.5282], ["O", 0.757, 0.6644, 0.4886], ["O", 0.1755, 0.3692, 0.7684], ["N", 0.5062, 0.0877, 0.432], ["O", 0.9631, 0.977, 0.3268], ["Nb", 0.4592, 0.3737, 0.3936], ["O", 0.169, 0.2265, 0.8481], ["O", 0.1479, 0.2509, 0.2765], ["O", 0.6367, 0.9072, 0.5785], ["Nb", 0.5937, 0.2128, 0.4934], ["N", 0.2458, 0.6029, 0.5089], ["N", 0.7435, 0.9313, 0.6689], ["O", 0.0927, 0.8415, 0.3528], ["O", 0.6194, 0.4575, 0.7626], ["Nb", 0.3309, 0.6098, 0.4344], ["O", 0.6383, 0.5118, 0.4177], ["O", 0.9903, 0.2157, 0.5094], ["O", 0.1693, 0.9828, 0.7898], ["O", 0.2306, 0.0708, 0.3043], ["N", 0.3298, 0.5667, 0.8626], ["O", 0.0478, 0.4323, 0.6938], ["O", 0.698, 0.0428, 0.8033], ["N", 0.2359, 0.4027, 0.6591], ["N", 0.7359, 0.2939, 0.7726], ["O", 0.162, 0.108, 0.4083], ["Nb", 0.0815, 0.0498, 0.829], ["Nb", 0.1272, 0.1356, 0.334], ["Nb", 0.2306, 0.4339, 0.3039], ["O", 0.9076, 0.6546, 0.4005], ["H", 0.9642, 0.7621, 0.2551], ["H", 0.0689, 0.7978, 0.2089], ["H", 0.402, 0.9786, 0.2175], ["H", 0.3872, 0.5419, 0.2219], ["H", 0.3312, 0.0603, 0.8636], ["H", 0.7505, 0.4966, 0.8891], ["H", 0.3878, 0.2719, 0.8655], ["H", 0.2411, 0.0154, 0.9149]]}, "definitions": "The barrier for holes is the channel's valence edge less the insulator's, and that for electrons is the insulator's conduction edge less the channel's. By our own rule, the glass's valence edge passes over one filled level for every 20 anions, which in oxides usually puts it 0.2 to 0.7 eV under the highest, and with nitrogen can put it further. Its conduction edge passes over up to as many empty levels that are spread over fewer than ten atoms.", "run_times": ["r²SCAN and HSE06 on the channel in our DFT code, 2 runs (3 to 12 atoms): 10 to 58 s each on 16 vCPUs (AMD EPYC).", "melt, quench and vibrations of the glass with PET-MAD, 6 runs (101 atoms): 862 to 1,415 s each on 4 vCPUs (AMD EPYC, Intel Xeon).", "r²SCAN relaxation of the glass in our DFT code, 6 runs (101 atoms): 266 to 658 s each on 16 vCPUs (AMD EPYC).", "levels of the glass in our DFT code, once with HSE06 and twice with dielectric-dependent PBE0, 6 runs (101 atoms): 251 to 495 s each on 16 vCPUs (AMD EPYC, Intel Xeon).", "melt and quench of the film with PET-MAD, 16 runs (133 atoms): 826 to 2,323 s each on 4 vCPUs (AMD EPYC, Intel Xeon).", "relaxation of the sheet on the film with PET-MAD and D3, 16 runs (169 atoms): 277 to 820 s each on 4 vCPUs (AMD EPYC, Intel Xeon).", "r²SCAN+rVV10 relaxation of the stack in our DFT code, 16 runs (169 atoms): 82 to 220 s each on 16 vCPUs (AMD EPYC)."]}